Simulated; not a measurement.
{"formula": "Yb2Fe12P7", "space_group": "P-6", "property": "electric field gradients and quadrupole couplings", "method": {"name": "r²SCAN", "program": "dft", "known_error": "In our tests on 74 crystals, none a known magnet or with a U, 83 quadrupole couplings lay typically 10% from the measured ones, but small ones can be far off, and in four salts with nearly degenerate d orbitals Fe's Mössbauer splittings were mostly 1.6 to 3 times too large."}, "notes": ["The gradients are for atoms at rest. Vzz is the tensor's principal value of largest size. A site's number counts its element's sites in the structure's order.", "Spin–orbit coupling is left out, which can move the gradients at and beside Yb. In our tests it moved some heavy elements' by next to nothing, and Bi's in Bi₂Se₃ by over half.", "The remaining notes are on the crystal's structure and ground state.", "r²SCAN binds trivalent Yb too weakly, by about 0.6 eV for each Yb atom beyond its usual error, and divalent YbCl₂ by 0.4, in our tests against measurement. r²SCAN puts the magnetic metals Cr, Fe and Co too low in energy beside many of their compounds, so one that has been made can seem unstable, most of all where that element is among its competing phases.", "r²SCAN puts ytterbium's filled 4f states too high, which often closes a gap.", "r²SCAN can give a metal moments that are too large, or that the real one lacks, and can choose the wrong order."], "caution": "Some of these results are doubtful; see the notes after them.", "values": {"sites": {"Yb1": {"Vzz_1e21_V_per_m2": null}, "Yb2": {"Vzz_1e21_V_per_m2": null}, "Fe1": {"Vzz_1e21_V_per_m2": 2.45, "asymmetry": 0.61}, "Fe2": {"Vzz_1e21_V_per_m2": 2.5, "asymmetry": 0.71}, "Fe3": {"Vzz_1e21_V_per_m2": 2.43, "asymmetry": 0.37, "Vzz_axis": "along c"}, "Fe4": {"Vzz_1e21_V_per_m2": -4.74, "asymmetry": 0.23, "Vzz_axis": "at right angles to c (towards a neighbouring P)"}, "P1": {"Vzz_1e21_V_per_m2": 3.27, "asymmetry": 0.09}, "P2": {"Vzz_1e21_V_per_m2": 2.64, "asymmetry": 0.57}, "P3": {"Vzz_1e21_V_per_m2": 1.01, "asymmetry": 0.82}}}, "structure": {"cell": {"a": 9.373, "c": 3.561}, "sites": [["Yb", "1a", 0, 0, 0], ["Yb", "1d", "1/3", "2/3", 0.5], ["Fe", "3j", 0.0936, 0.3798, 0], ["Fe", "3j", 0.3904, 0.2144, 0], ["Fe", "3k", 0.0514, 0.7611, 0.5], ["Fe", "3k", 0.5292, 0.1104, 0.5], ["P", "1e", "2/3", "1/3", 0], ["P", "3j", 0.0811, 0.6203, 0], ["P", "3k", 0.2446, 0.0422, 0.5]], "relaxed_in": "r²SCAN", "starting_structure": "a calculated one from the Materials Project"}, "ground_state": {"method": "r²SCAN", "program": "dft", "energy_above_hull_meV_per_atom": 24, "magnetic_order": "antiferromagnetic", "kind_of_order_is_decided_in_this_method": false}, "notes_on_the_results": {"notes": ["In 10²¹ V/m², Vzz comes out as +1.09 (asymmetry 0.38) at Yb1 and +0.25 (asymmetry 0.28) at Yb2. That isn't given as a value, since the f shell may be partly filled, and this calculation can't be relied on for which of its orbitals are filled.", "By Löwdin's projections, Fe1's d orbitals hold 6.81 electrons, and dxy + dx²−y² − (dxz + dyz)/2 − dz² is +0.05, with z along the axis of Vzz; Fe2's d orbitals hold 6.86 electrons, and dxy + dx²−y² − (dxz + dyz)/2 − dz² is +0.07, with z along the axis of Vzz; Fe4's d orbitals hold 6.71 electrons, and dxy + dx²−y² − (dxz + dyz)/2 − dz² is −0.15, with z along the axis of Vzz. These counts move charge from anions to cations, so they compare only between sites with like neighbours, and to about 0.03 electron. A positive imbalance makes Vzz more positive, but uneven p orbitals, which aren't counted, often outweigh it.", "At P1, P2 and P3, a coarser mesh of k-points may change the gradient by up to a quarter, or by 0.04 × 10²¹ V/m² where it is small.", "The gradients are those of the magnetic state, whose order, uneven filling of the orbitals or slight distortion can give a site a gradient or an asymmetry that the structure's symmetry forbids. Where it makes a site's atoms differ, the largest is given. Vzz runs from −2.29 to +2.45 at Fe1, from −1.07 to +2.50 at Fe2, from +1.04 to +2.43 at Fe3, from −4.74 to −3.35 at Fe4, from +1.88 to +2.64 at P2 and from −0.88 to +1.01 at P3.", "Where the asymmetry is near 1, Vzz's sign and axis say little.", "The remaining notes are on the crystal's structure and ground state.", "The magnetic order is undecided, since the lowest states are too close to rank with confidence.", "A non-collinear magnetic order, of which none was calculated, is likely to be lower.", "In its magnetic order, a distortion strains the crystal by up to 0.5% and shifts atoms by up to 0.03 Å, which is averaged out in the structure that is given."]}, "run_times": {"this_property": ["r²SCAN single point with electric field gradients, 2 runs (42 atoms, spin-polarised): 16 min (96 k-points) and 54 min (192 k-points) on 16 vCPUs (AMD EPYC).", "r²SCAN single point (42 atoms, 160 k-points, spin-polarised): 52 min on 16 vCPUs (AMD EPYC).", "Together these used 33 vCPU-hours."]}}